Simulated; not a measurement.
{"formula": "V3Ni4Si4", "space_group": "Immm", "property": "Bader charges", "method": {"name": "r²SCAN, with Bader's analysis of the density", "program": "our DFT code", "known_error": "In our tests on over 100 crystals, our DFT code's and VASP's mean charges of an element differed by 0.01 e in the median, and by about 0.3 e at most, in perchlorates, where our DFT code's match a calculation with all the electrons."}, "notes": ["Sites are numbered by element in the order of the structure's list, and are given only where an element's atoms differ by 0.05 e or more.", "A Bader charge is not an oxidation state: in a salt it's usually smaller, and in an alloy it also counts how the atoms share the space.", "Our own script averages the atoms' charges, and gives any maximum of the density on a bond between two like atoms of a non-metal or metalloid to those atoms.", "Electrons between the atoms, as in an electride, count as an atom's unless the density has a maximum there.", "The remaining notes are on the crystal's structure and ground state.", "r²SCAN can give a metal moments that are too large, or that the real one lacks, and can choose the wrong order."], "caution": "The crystal's structure or ground state is in some doubt; see the notes after the results.", "structure": {"cell": {"a": 3.616, "b": 6.351, "c": 11.891}, "sites": [["V", "2a", 0, 0, 0], ["V", "4j", 0.5, 0, 0.3789], ["Ni", "8l", 0, 0.3049, 0.3249], ["Si", "4h", 0, 0.188, 0.5], ["Si", "4i", 0, 0, 0.2228]], "relaxed_in": "r²SCAN", "starting_structure": "a calculated one from the Alexandria database"}, "values": {"mean_charges_e": {"V": 1.12, "Ni": -0.67, "Si": -0.17}, "charges_of_unlike_sites_e": {"Si1": -0.47, "Si2": 0.14}, "mean_basin_volumes_Å3": {"V": 10.5, "Ni": 12.6, "Si": 13.6}}, "ground_state": {"method": "r²SCAN", "program": "our DFT code", "energy_above_hull_meV_per_atom": 54, "magnetic_order": "antiferromagnetic"}, "notes_on_the_results": {"notes": ["The remaining notes are on the crystal's structure and ground state.", "In its magnetic order, a distortion strains the crystal by up to 0.7% and shifts atoms by up to 0.01 Å, which is averaged out in the structure that is given."]}, "run_times": {"this_property": ["Our DFT code, r²SCAN single point with Bader charges (22 atoms, 360 k-points, spin-polarised): 1.7 min on 16 vCPUs (Intel Xeon)."]}}